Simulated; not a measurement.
{"step": "(CH3)3CNH2* → CH3C(CH3)CH3* + NH2*", "face": "ε-TaN(10-11)", "about": "Part of a network of reactions for the thermal atomic layer deposition of TaN on itself. The slab was cut from the crystal at rev-vdW-DF2's lattice (a = 5.210, c = 2.913 Å), and is 9.2 Å thick, with its lowest 58% of atoms held and N outermost. In rev-vdW-DF2 it had the lowest surface energy of 12 endings with the film's own formula, of 4 low-index faces that aren't polar, each in its smallest cell. In rev-vdW-DF2's tests of this slab with Cl, CO and an adatom, a finer k-mesh than the energies' moved an energy of adsorption by up to 0.02 eV (0.7%), a wider cell (where the site was the same) by 0.006 eV (0.3%), and more held layers by 0.03 eV (1.1%), where the percentages are of those energies' mean size. Vibrations are taken on a rigid slab, so by the reduced mass the stretch of a bond to one of its N, other than H's, can be a quarter or more too low. The film is taken to be this form of the crystal, though it may grow in another, or be amorphous.", "method": "Plane-wave PAW DFT in our DFT code. rev-vdW-DF2 made the structures and vibrations, from starts that learned potentials proposed, and r²SCAN+rVV10, optB88-vdW and RPBE are single points on those structures. optB88-vdW is close kin to rev-vdW-DF2, so their agreement shows little, and RPBE has no dispersion, so it binds large fragments too weakly. A star marks what is adsorbed. Each fragment is alone in its cell on a clean face, where a film that grows is crowded and rough. Energies are electronic, with no zero-point energy unless they say so. The slab is Ta48N48, with its lowest 56 atoms held, in a cell of 1.12 nm² by 27.5 Å, with a dipole correction. Its k-mesh is 2×2 shifted for structures and 3×3 shifted for energies, which are extrapolated from a Gaussian smearing of 0.2 eV. Each energy had a search for lower electronic states. rev-vdW-DF2's also tested for a magnet, and the other methods have spin only where it found one. Wavenumbers are with the slab held still, so by the reduced mass the stretch of a bond to one of its atoms is too low, by up to about half where that atom is much the lighter. Reactants and products are each at their lowest found, and apart, from runs that aren't among those timed here. Free molecules and solids were relaxed in rev-vdW-DF2 too, in cells and meshes of their own, and each method has one cutoff for them and the slab. Atoms count as bonded within 1.22 times the sum of their covalent radii plus 0.1 Å, and hollows of different stacking aren't told apart.", "search": "The learned potential PET-MAD began 18 scans and 40 guesses with the bonds half made, and refined the lowest, which it also tried at 24 other places. Another learned potential climbed from 32 copies of the lowest tops. DFT tried 4 of the lowest paths, and a lower one may exist. Moves between sites and conformers are taken to be faster than the step. One calculator jumped between all these structures, which is the likely cause of any warning on its trajectory's energy.", "known_errors": ["Against 15 barriers of small molecules on Ru, Rh, Ir and NiAl, derived from measurements (three are those of functionals that match molecular beams, one of them RPBE), the mean absolute error was 0.41 eV (46% of the mean size) in rev-vdW-DF2, 0.50 (55%) in r²SCAN+rVV10, 0.35 (39%) in optB88-vdW and 0.16 (18%) in RPBE. On average rev-vdW-DF2 put the 7 from the gas 0.56 eV (77%) too low, the 5 splittings on the surface 0.29 eV (31%) too low and the 3 recombinations 0.28 eV (22%) too high. In rev-vdW-DF2, 29 differences between them of over 0.2 eV (0.87 on average) were 58% off, and 86% had the right sign. So rev-vdW-DF2 missed our pass mark (0.2 eV and 25%, with differences under 50% off and 85% right in sign). RPBE met it. Trends between faces are barely tested. No measured case had a halogen, a precursor or a large ligand, or was on Mo or a silicide.", "A random 162 steps were searched again on PET-MAD alone, about three times as hard and from another seed. In rev-vdW-DF2 its top was over 0.1 eV lower (about 14% of a typical barrier) in 24, and that much higher in 11. Only 10 of the lower ones were converged saddles that lead to the products, and those were at most 0.5 eV lower.", "As a test of the program alone, VASP made r²SCAN+rVV10 single points on the same structures for 1099 steps of smaller fragments without spin. Its barriers differed from our DFT code's by a mean 0.004 eV (0.6% of their mean size), and by at most 0.03."], "outcome": "The top is a saddle that was converged on DFT's forces, with a negative curvature along its mode. DFT relaxations from its two sides gave the structures before and after it. Those could stop at 0.05 eV/Å, so either may be a shelf and no true minimum.", "top_above_the_reactants_eV": {"rev-vdW-DF2": 1.18, "r²SCAN+rVV10": 1.28, "optB88-vdW": 1.13, "RPBE": 1.23, "range": "0.15 eV, 12% of their mean size (0.15 eV without RPBE)"}, "top_above_the_free_molecule_eV": {"rev-vdW-DF2": -0.78, "r²SCAN+rVV10": -0.87, "optB88-vdW": -0.94, "RPBE": 0.17, "range": "1.11 eV, 161% of their mean size (0.16 eV without RPBE)", "signs": "differ, but only by RPBE's"}, "reaction_energy_eV": {"rev-vdW-DF2": -0.98, "r²SCAN+rVV10": -1.14, "optB88-vdW": -1.01, "RPBE": -0.53, "range": "0.61 eV, 67% of their mean size (0.16 eV without RPBE)", "signs": "agree"}, "rates": {"about": "By transition-state theory, at kT/h over the highest in free energy of the top and the two sides, with no tunnelling, diffusion or count of equivalent paths. Where two fragments meet, a constant is per site, and is to be multiplied by both coverages. The adsorbate's atoms vibrate harmonically on a rigid slab, with imaginary modes and those under 50 cm⁻¹ raised to that, which understates the entropy of what is loosely bound.", "°C": [200, 300, 400], "forward": {"rev-vdW-DF2_zero_point_change_to_the_top_eV": -0.22, "rev-vdW-DF2_prefactor_over_the_top_at_300_°C_per_s": "1.4e+13", "log10_rate_constant_per_s": {"rev-vdW-DF2": [2.8, 4.7, 6.1], "r²SCAN+rVV10": [1.7, 3.8, 5.3], "optB88-vdW": [3.4, 5.2, 6.5], "RPBE": [2.4, 4.4, 5.8], "range": [1.7, 1.4, 1.2], "range_without_RPBE": [1.7, 1.4, 1.2]}}, "backward": {"rev-vdW-DF2_zero_point_change_to_the_top_eV": -0.09, "rev-vdW-DF2_prefactor_over_the_top_at_300_°C_per_s": "6.7e+13", "log10_rate_constant_per_s": {"rev-vdW-DF2": [-8.3, -4.4, -1.6], "r²SCAN+rVV10": [-11.2, -6.7, -3.6], "optB88-vdW": [-8.1, -4.2, -1.5], "RPBE": [-4.1, -0.9, 1.4], "range": [7.1, 5.8, 5.0], "range_without_RPBE": [3.1, 2.5, 2.1]}}, "from_the_gas": {"about": "Of an ideal gas that is trapped at every collision, and then either leaves or takes this step, on 15 sites a nm².", "collisions_per_site_and_s_at_10_Pa": [9400.0, 8600.0, 7900.0], "log10_chance_per_collision": {"rev-vdW-DF2": [0.0, 0.0, 0.0], "r²SCAN+rVV10": [0.0, 0.0, 0.0], "optB88-vdW": [0.0, 0.0, 0.0], "RPBE": [-4.7, -4.4, -4.2], "range": [4.7, 4.4, 4.2], "range_without_RPBE": [0.0, 0.0, 0.0]}}}, "in_rev-vdW-DF2": {"apart": {"(CH3)3CNH2*": "N to 1 Ta", "CH3C(CH3)CH3*": "C to 1 Ta (×2); H to 1 Ta", "NH2*": "N to 2 Ta"}, "along_the_path": {"before": {"eV_against_the_top_on_the_structures_mesh": -1.19, "parting_C5–N14_Å": 1.51, "bonded": "N to 1 Ta"}, "top": {"eV_against_the_top_on_the_structures_mesh": 0.0, "parting_C5–N14_Å": 2.5, "bonded": "N to 1 Ta"}, "after": {"eV_against_the_top_on_the_structures_mesh": -2.64, "parting_C5–N14_Å": 5.11, "bonded": "C to 1 Ta; H to 2 Ta; N to 2 Ta"}}, "at_the_top": {"bonds_to_the_slab_Å": {"N14–Ta(s)": [2.05]}, "own_bonds_Å": {"C1–C5": 1.49, "C5–C6": 1.47, "C5–C10": 1.46, "C10–H13": 1.14}, "bader_charge_e": -0.34, "bader_charges_e": {"C1": 0.04, "C5": 0.03, "C6": -0.0, "C10": -0.01, "N14": -1.16}, "work_function_eV": {"clean": 4.28, "with_it": 3.44}, "d_band_centre_of_the_bonded_atoms_when_clean_eV": 0.78, "largest_move_of_a_slab_atom_Å": 0.15, "wavenumbers_cm-1": "129i 39 74 91 111 124 165 197 206 288 330 351 387 396 436 520 629 670 773 898 913 938 976 1005 1044 1264 1280 1297 1322 1350 1358 1383 1404 1422 1434 1443 1479 2438 2583 2847 2872 2908 2949 3001 3006 3015 3370 3466", "structure_Å": "C1 0.00 0.00 4.20; H2 0.20 -0.64 5.09; H3 -1.08 0.20 4.20; H4 0.54 0.95 4.37; C5 0.45 -0.69 2.97; C6 1.85 -0.64 2.53; H7 1.88 -0.38 1.43; H8 2.45 0.10 3.08; H9 2.34 -1.63 2.55; C10 -0.40 -1.71 2.34; H11 -1.42 -1.75 2.73; H12 0.05 -2.72 2.39; H13 -0.45 -1.49 1.22; N14 -0.24 1.22 1.52; H15 0.24 1.78 2.23; H16 -1.24 1.20 1.75; Ta(s) 0.36 1.49 -0.42"}}, "notes": ["Past the top further bonds part, to give CH3C(CH2)CH3* + NH2* + H*, so the path doesn't end at the equation's products, and any backward rate follows only from detailed balance.", "No barrier was sought between the gas and its adsorbed state."], "run_times": ["a search for a fragment's poses with the learned potential PET-MAD (112 atoms): 893 s on 16 vCPUs (AMD EPYC).", "a search for a step's saddles with the learned potential PET-MAD (112 atoms): 1,401 s on 16 vCPUs (AMD EPYC).", "rev-vdW-DF2 search for a saddle and its ends in our DFT code, with the learned potential PET-MAD choosing the steps, 2 runs (112 atoms): 1,358 to 6,244 s each on 16 vCPUs (AMD EPYC, Intel Xeon).", "rev-vdW-DF2 relaxation of a slab in our DFT code (96 atoms): 72 s on 16 vCPUs (AMD EPYC).", "rev-vdW-DF2 single point on a slab in our DFT code, with a search for lower electronic states, 3 runs (96 to 112 atoms): 88 to 2,260 s each on 16 vCPUs (AMD EPYC, Intel Xeon).", "r²SCAN+rVV10 single point on a slab in our DFT code, with a search for lower electronic states, 2 runs (96 to 112 atoms): 280 to 285 s each on 16 vCPUs (AMD EPYC).", "optB88-vdW single point on a slab in our DFT code, with a search for lower electronic states, 2 runs (96 to 112 atoms): 123 to 127 s each on 16 vCPUs (AMD EPYC, Intel Xeon).", "RPBE single point on a slab in our DFT code, with a search for lower electronic states, 2 runs (96 to 112 atoms): 103 to 171 s each on 16 vCPUs (Intel Xeon).", "searches for saddles and their ends with a learned potential, and not DFT (112 atoms): 19 s on one shared H100.", "rev-vdW-DF2 force constants of an adsorbate by finite differences in our DFT code, 3 runs (112 atoms): 1,090 to 3,290 s each on 16 vCPUs (AMD EPYC, Intel Xeon)."]}